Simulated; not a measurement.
{"formula": "RbPb3Br7", "space_group": "C2/m", "property": "spin–orbit splittings at the band edges", "method": {"name": "r²SCAN with spin–orbit coupling", "program": "dft", "known_error": "In our tests on 11 semiconductors with no atom heavier than tellurium, r²SCAN's split-off energies were typically 5% under the measured ones (in Carrier and Wei, arXiv:cond-mat/0403409), while its gaps are usually too narrow, and its spin splittings have had only one test against measurement (Sakano et al., arXiv:1205.3005)."}, "notes": ["The bands, and so the gap, were made self-consistent with spin–orbit coupling, with no atom moved.", "The crystal has an inversion, which with time reversal keeps every level twofold, so no band's spins are split.", "Coordinates of k are in the reciprocal axes of the conventional cell.", "The remaining notes are on the crystal's structure and ground state.", "Without spin–orbit coupling, the gap in r²SCAN+rVV10 of a halide of Tl or Pb is typically about 10% too narrow.", "With spin–orbit coupling a gap in r²SCAN+rVV10 is usually too narrow, so it needn't be nearer the real one than the gap without."], "values": {"r²SCAN_gap_without_the_coupling_eV": 2.92, "r²SCAN_gap_with_the_coupling_eV": 2.43, "valence_top_at": "near k = (0.17, 0.77, −0.12)", "conduction_bottom_at": "zone-boundary point k = (0.5, 0.5, 0)", "valence_spin_splitting_meV": 0, "valence_spin_splitting_coefficient_α_eV_Å": 0, "conduction_spin_splitting_meV": 0, "conduction_spin_splitting_coefficient_α_eV_Å": 0}, "structure": {"cell": {"a": 9.478, "b": 11.106, "c": 7.329, "beta": 106.29}, "sites": [["Rb", "2a", 0, 0, 0], ["Pb", "2b", 0, 0.5, 0], ["Pb", "4h", 0, 0.2717, 0.5], ["Br", "2c", 0, 0, 0.5], ["Br", "4i", 0.3416, 0, 0.2992], ["Br", "8j", 0.1802, 0.2938, 0.2165]], "relaxed_in": "r²SCAN+rVV10", "starting_structure": "a calculated one from the Alexandria database"}, "ground_state": {"method": "r²SCAN+rVV10", "program": "dft", "energy_above_hull_meV_per_atom": 50, "magnetic_order": "none"}, "notes_on_the_results": {"notes": ["Without the coupling, neither edge is a threefold level that lies clear of the other bands, so no split-off energy is given."]}, "run_times": {"this_property": ["r²SCAN single point, 2 runs (11 atoms): 12 s (24 k-points) and 28 s (5×5×5 k-mesh) on 4 vCPUs (Intel Xeon).", "r²SCAN single point with band energies, 2 runs (11 atoms, 24 k-points, bands at 69 k-points): 4 to 17 s each on 16 vCPUs.", "r²SCAN+SOC single point with band energies (11 atoms, 24 k-points, with a search for the band edges over many further k-points): 32 s on 16 vCPUs (Intel Xeon).", "Together these used 17 vCPU-minutes."]}}